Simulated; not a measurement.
{"formula": "UFe5Si3", "space_group": "P4/mmm", "property": "plasma frequency and Fermi velocity", "method": {"name": "r²SCAN", "program": "The DFT code and BoltzTraP2 26.3.1", "known_error": "In our tests on 28 metals, its plasma frequencies missed the measured ones by 13% in the median and were mostly too high, most of all in the magnets Fe and FeSn, at 1.7 and 2.6 times the measured."}, "notes": ["BoltzTraP2 interpolated the bands from 168 irreducible k-points. The sums over the Fermi surface are at 300 K, without spin–orbit coupling. The plasma frequency is Drude's, unscreened. All electrons are taken to have one mean free path λ, which isn't calculated. Correlations that make electrons heavier are left out.", "In reality an actinide's 5f bands are much changed by spin–orbit coupling and by correlation, which are left out, so these figures are only a rough guide wherever those bands reach the Fermi level.", "These are the figures of the magnetic order that is given, and can change much with that order.", "The remaining notes are on the crystal's structure and ground state.", "r²SCAN puts the magnetic metals Cr, Fe and Co too low in energy beside many of their compounds, so one that has been made can seem unstable, most of all where that element is among its competing phases.", "A partly filled 5f shell has several states in r²SCAN, and a calculation can end in one that is up to 0.1 eV per atom above the lowest, with another gap and another ranking of the magnetic orders. In our tests, r²SCAN's volumes for metals with moments on uranium ran from 4% too small to 7% too large.", "DFT can miss strong correlation in the 5f bands of uranium, so the real states at the Fermi level may be quite different.", "r²SCAN can give a metal moments that are too large, or that the real one lacks, and can choose the wrong order."], "caution": "The crystal's structure or ground state is in some doubt; see the notes after the results.", "structure": {"cell": {"a": 3.948, "c": 7.805}, "sites": [["U", "1a", 0, 0, 0], ["Fe", "1d", 0.5, 0.5, 0.5], ["Fe", "4i", 0, 0.5, 0.3124], ["Si", "1b", 0, 0, 0.5], ["Si", "2h", 0.5, 0.5, 0.1517]], "relaxed_in": "r²SCAN", "starting_structure": "a calculated one from the Materials Project"}, "values": {"plasma_frequency_eV": 3.72, "rms_fermi_velocity_1e5_m_per_s": 3.29, "resistivity_times_mean_free_path_1e-16_ohm_m2": 13.8, "lowest_plasma_frequency_eV": 3.37, "highest_plasma_frequency_eV": 3.89, "resistivity_times_mean_free_path_along_best_axis_1e-16_ohm_m2": 13.7, "resistivity_times_mean_free_path_along_worst_axis_1e-16_ohm_m2": 14.1, "spin_polarisation_of_current_percent": 58}, "ground_state": {"method": "r²SCAN", "program": "dft", "energy_above_hull_meV_per_atom": 18, "magnetic_order": "ferrimagnetic"}, "notes_on_the_results": {"notes": ["The plasma frequency is 3.89 eV in the ab plane and 3.37 along c, with a root mean square of 3.72.", "The resistivity times λ is 13.7 × 10⁻¹⁶ Ω m² in the ab plane and 14.1 along c, with a harmonic mean of 13.8.", "The mean plasma frequency is 3.31 eV for the majority spin and 1.70 eV for the minority spin, which add in squares. In these sums the two spins have 0.24 and 0.42 states per eV and atom, with root-mean-square velocities of 4.87 and 1.88 × 10⁵ m/s. With one relaxation time, the current's spin polarisation is 58%, in favour of the majority spin.", "The remaining notes are on the crystal's structure and ground state.", "The ground state's moments on uranium are the spins alone, without the orbital moments that spin–orbit coupling brings. The real moments on uranium, and their order, may be quite different, and in many such metals they vanish."]}, "run_times": {"this_property": ["r²SCAN single point with band energies, 3 runs (9 atoms, 810 k-points, spin-polarised): from 80 s (bands at 72 k-points) to 4.5 min (bands at 320 k-points) on 4 vCPUs (Intel Xeon), summing to 7.2 min.", "BoltzTraP2, band interpolation and Boltzmann transport, 2 runs (9 atoms, 14 bands): 9 s (72 irreducible k-points) and 10 s (168 irreducible k-points) on 4 vCPUs (AMD EPYC).", "Together these used 30 vCPU-minutes."]}}